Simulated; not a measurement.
{"formula": "Ga7Al3", "space_group": "C2/m", "property": "plasma frequency and Fermi velocity", "method": {"name": "r²SCAN", "program": "The DFT code and BoltzTraP2 26.3.1", "known_error": "In our tests on 28 metals, its plasma frequencies missed the measured ones by 13% in the median and were mostly too high, most of all in the magnets Fe and FeSn, at 1.7 and 2.6 times the measured."}, "notes": ["BoltzTraP2 interpolated the bands from 15940 irreducible k-points. The sums over the Fermi surface are at 300 K, without spin–orbit coupling. The plasma frequency is Drude's, unscreened. All electrons are taken to have one mean free path λ, which isn't calculated. Correlations that make electrons heavier are left out."], "values": {"plasma_frequency_eV": 10.99, "rms_fermi_velocity_1e5_m_per_s": 14.8, "resistivity_times_mean_free_path_1e-16_ohm_m2": 6.34, "lowest_plasma_frequency_eV": 10.24, "highest_plasma_frequency_eV": 11.72, "resistivity_times_mean_free_path_along_best_axis_1e-16_ohm_m2": 5.71, "resistivity_times_mean_free_path_along_worst_axis_1e-16_ohm_m2": 7.22}, "structure": {"cell": {"a": 14.982, "b": 4.082, "c": 5.836, "beta": 107.14}, "sites": [["Ga", "2a", 0, 0, 0], ["Ga", "4i", 0.2011, 0, 0.5992], ["Ga", "4i", 0.3969, 0, 0.2001], ["Ga", "4i", 0.4026, 0, 0.7001], ["Al", "2c", 0, 0, 0.5], ["Al", "4i", 0.1996, 0, 0.0973]], "relaxed_in": "r²SCAN", "starting_structure": "a calculated one from the Alexandria database"}, "ground_state": {"method": "r²SCAN", "program": "dft", "energy_above_hull_meV_per_atom": 124, "magnetic_order": "none"}, "notes_on_the_results": {"notes": ["The plasma frequency is 11.72 eV at 20° from [10−1], 10.95 along b and 10.24 at 29° from [101], with a root mean square of 10.99. On their own k-mesh, these sums have 0.36 states per eV and atom at the Fermi level.", "The resistivity times λ is 5.71 × 10⁻¹⁶ Ω m² at 19° from [10−1], 6.26 along b and 7.22 at 30° from [101], with a harmonic mean of 6.34."]}, "run_times": {"this_property": ["r²SCAN single point with band energies, 21 runs (10 atoms, 280 k-points): from 8 s (bands at 352 k-points) to 38 s (bands at 2,277 k-points) on 16 vCPUs, summing to 8.1 min.", "BoltzTraP2, band interpolation and Boltzmann transport, 4 runs (10 atoms, 8 bands): from 21 s (352 irreducible k-points) to 59 s (2,684 irreducible k-points) on 4 vCPUs (Intel Xeon), summing to 2.0 min.", "BoltzTraP2, band interpolation and Boltzmann transport, 2 runs (10 atoms, 8 bands): 3.7 min (7,774 irreducible k-points) and 19 min (15,940 irreducible k-points) on 32 vCPUs (AMD EPYC).", "Together these used 14 vCPU-hours."]}}